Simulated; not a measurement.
{"formula": "TiPd3", "space_group": "P6_3/mmc", "property": "an error bar on a formation energy", "method": {"name": "BEEF-vdW's ensemble, starting from the crystal as relaxed in r²SCAN", "program": "VASP 6.6.1", "settings": {"compare": "elements"}, "run_in": "BEEF-vdW", "as_run": ["Energies in BEEF-vdW, by VASP. Each spread is one standard deviation over its ensemble of functionals, with the structures and densities held.", "The crystal was relaxed again in BEEF-vdW, without spin, as its ground state had no moments, and its volume grew by 4.5%."], "by_quantity": ["formation energy: BEEF-vdW, with its ensemble's spread"], "in_general": "The crystal, its elements and competing phases are relaxed in BEEF-vdW, which has an ensemble of variants (Wellendorff et al., 2012). All variants are GGAs with the same dispersion, so their spread misses shared errors. Of our 124 nonmagnetic compounds, 65% had a measured enthalpy within one spread. BEEF-vdW's formation enthalpies averaged 0.18 eV per atom too shallow for insulators, 0.12 for carbides, nitrides and borides, and about right for intermetallics. VASP gives the energies, their parts, forces and stresses, and ASE makes the ensemble's members from the parts. Our own scripts step the structures to their minima, take differences between phases, and work out the members' spread and shares."}, "notes": ["Energies in BEEF-vdW, by VASP. Each spread is one standard deviation over its ensemble of functionals, with the structures and densities held.", "It wasn't set against any competing phase."], "values": {"formation_energy_in_BEEF-vdW_in_eV_per_atom": -0.6, "spread_of_the_formation_energy_over_BEEF-vdW's_ensemble_in_eV_per_atom": 0.099}, "structure": {"cell": {"a": 5.506, "c": 8.993}, "sites": [["Ti", "2a", 0, 0, 0], ["Ti", "2c", "1/3", "2/3", 0.25], ["Pd", "6g", 0.5, 0, 0], ["Pd", "6h", 0.8336, 0.6672, 0.25]], "relaxed_in": "r²SCAN", "starting_structure": "a calculated one from the Materials Project"}, "notes_on_the_results": {"notes": ["The crystal was relaxed again in BEEF-vdW, without spin, as its ground state had no moments, and its volume grew by 4.5%.", "Formation energy: −0.600 eV per atom, with a spread of 0.099, from hcp Ti (space group P6_3/mmc) and fcc Pd (space group Fm-3m, ferromagnetic in BEEF-vdW, unlike the real metal)."], "on_the_method": {"uncertainty_of_the_calculation": {"formation energy": "0.1 eV per atom"}}}, "run_times": {"this_calculation": ["VASP, BEEF-vdW single point, 2 runs (16 atoms): 83 s (32 k-points, light settings) and 5.4 min (245 k-points) on 32 vCPUs (AMD EPYC).", "The learned potential PET-OMat, finite-difference Hessian to precondition DFT's relaxation, 2 runs (16 atoms): 9 to 11 s each on 4 vCPUs (AMD EPYC).", "VASP, BEEF-vdW relaxation, 2 runs (16 atoms): 12 min (245 k-points, 3 steps) and 12 min (144 k-points, 4 steps) on 32 vCPUs (AMD EPYC).", "VASP, BEEF-vdW single point with its error ensemble (16 atoms, 245 k-points): 5.2 min on 32 vCPUs (AMD EPYC).", "VASP, BEEF-vdW single point with its error ensemble, 2 runs: 30 s (2 atoms, 3,888 k-points) and 48 s (1 atom, 19×19×19 k-mesh, spin-polarised) on 16 vCPUs (AMD EPYC).", "Together these used 20 vCPU-hours."]}}